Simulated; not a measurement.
{"formula": "Bi3ReO8", "space_group": "I2_13", "property": "band gap under pressure", "method": {"name": "r²SCAN, from cells of slightly less and more volume with the shape and atoms relaxed, at 0 K", "program": "dft", "known_error": "In our tests of r²SCAN on nine mostly stiff crystals without moments, the gap's dE/d ln V was on average 1.0 eV from the measured one and its dE/dP 7 meV per GPa, though a soft crystal's error per GPa can be many times that."}, "notes": ["The slopes leave out spin–orbit coupling, which can change them."], "values": {"gap_slope_with_pressure_meV_per_GPa": -109, "gap_slope_with_log_volume_eV": 4.58, "least_direct_gap_slope_with_log_volume_eV": 5.05, "hydrostatic_bulk_modulus_GPa": 41.8}, "structure": {"cell": {"a": 11.581}, "sites": [["Bi", "24c", 0.0994, 0.1341, 0.6143], ["Re", "8a", 0.1301, 0.1301, 0.1301], ["O", "8a", 0.2169, 0.2169, 0.2169], ["O", "8a", 0.4703, 0.4703, 0.4703], ["O", "12b", 0.4782, 0, 0.25], ["O", "12b", 0.7181, 0, 0.25], ["O", "24c", 0.0073, 0.3792, 0.1877]], "relaxed_in": "r²SCAN", "starting_structure": "a calculated one from the Materials Project"}, "ground_state": {"method": "r²SCAN", "program": "dft", "energy_above_hull_meV_per_atom": 0, "band_gap_eV": 3.06, "band_gap_with_spin_orbit_eV": 3.04, "magnetic_order": "none"}, "notes_on_the_results": {"notes": ["With 2% less and more volume (steps of 0.02 in ln V), and the shape and atoms relaxed, the pressure changes by +0.91 and −0.76 GPa, which is a bulk modulus of 41.8 GPa.", "The r²SCAN gap changes by −94 meV when squeezed and by +89 meV when stretched, so dE/d ln V is 4.58 eV and dE/dP is −109.4 meV per GPa.", "The least direct gap changes by −104 meV when squeezed and by +98 meV when stretched, so its dE/d ln V is 5.05 eV and its dE/dP is −120.7 meV per GPa.", "The remaining notes are on the crystal's structure and ground state.", "Without spin–orbit coupling, a wide gap in r²SCAN of an oxide of Bi is typically within about 10% of the measured edge of absorption."]}, "run_times": {"this_property": ["r²SCAN relaxation in a fixed cell, 3 runs (48 atoms, 4×4×4 k-mesh): from 23 s (1 step) to 81 s (8 steps) on 16 vCPUs (AMD EPYC), summing to 2.9 min.", "r²SCAN single point with band energies, 3 runs (48 atoms, 3×3×3 k-mesh, bands at 19 k-points): 23 to 27 s each on 16 vCPUs (AMD EPYC), summing to 76 s.", "Together these used 66 vCPU-minutes."]}}